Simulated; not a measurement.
{"formula": "La3WO7", "space_group": "P2_1/m", "property": "dielectric response", "method": {"name": "r²SCAN+U (U = 3 eV on W) finite displacements for the vibrations and the Born charges, by forces and Berry phases, and HSE06 perturbation theory for the electronic permittivity, at 0 K, in its magnetic order", "program": "dft", "known_error": "In our tests of this method on magnetic insulators in which HSE06 gave a value, most of them with a U, the electronic permittivity was typically 5% from the measured one (12 crystals, whose mean errors reached 10%), and the static one typically 7% (15, many measured at room temperature, whose mean errors reached 21%), but no tested crystal had a moment on a 4d or 5d metal."}, "notes": ["Perturbation theory here doesn't take r²SCAN with spin, so the electronic permittivity is HSE06's, on the same structure.", "The indices and the reflectance, at normal incidence, hold well below the gap and above the vibrations, and the polarisability is by Clausius and Mossotti's relation. A single permittivity is a mean over directions, and the single index and the reflectance follow from the mean electronic permittivity. The principal indices are listed lowest first, and the birefringence is their spread.", "Tensors have x along a and y in the plane of a and b, and a Born tensor is that of the atom at its site's listed position, with a row for each direction of the field. An element's sites are numbered in the structure's order.", "The listed frequencies are harmonic, at Γ and transverse, with each degenerate set given once. Stability away from Γ wasn't calculated.", "The values leave out spin–orbit coupling.", "The remaining notes are on the crystal's structure and ground state.", "The gap in r²SCAN+U may be too narrow, but a U on Mo or W can also open a gap in a crystal that is really a metal.", "The magnetic orders were compared without spin–orbit coupling, which is strong on W, and can change which is lowest.", "r²SCAN+U can choose the wrong magnetic order, or give one to a crystal that really has none.", "A U can give moments to a compound with one d electron that really has none, as it does the metal SrVO₃, and VO₂, whose ions really pair.", "With a U, an order of the d orbitals can distort a crystal far more than it really does."], "caution": "Some of these results are doubtful; see the notes after them.", "values": {"static_permittivity": null, "electronic_permittivity": 4.63, "ionic_permittivity": null, "refractive_index": 2.15, "principal_refractive_indices": [2.09, 2.118, 2.246], "birefringence": 0.156, "reflectance_below_the_gap": 0.134, "electronic_polarisability_Å3_per_formula_unit": 21.4, "static_permittivity_tensor": null, "electronic_permittivity_tensor": [[4.47, 0, -0.04], [0, 5.04, 0], [-0.04, 0, 4.38]], "born_charges_e": [{"site": "La1", "mean": 4.17, "tensor": [[4.02, 0.07, 0.3], [0.17, 4.71, 0.23], [0.23, 0.09, 3.79]]}, {"site": "La2", "mean": 4.34, "tensor": [[4.61, 0, -0.47], [0, 3.77, 0], [-0.31, 0, 4.65]]}, {"site": "La3", "mean": 4.25, "tensor": [[4.65, 0, -0.26], [0, 4.09, 0], [-0.37, 0, 4.0]]}, {"site": "W", "mean": 6.45, "tensor": [[6.89, 0.17, 0.4], [-0.44, 6.34, -0.69], [0.42, 0.12, 6.13]]}, {"site": "O1", "mean": -2.84, "tensor": [[-2.81, 0, 0.04], [0, -2.59, 0], [0.11, 0, -3.11]]}, {"site": "O2", "mean": -2.77, "tensor": [[-1.85, 0, 0.07], [0, -5.08, 0], [0.05, 0, -1.36]]}, {"site": "O3", "mean": -2.83, "tensor": [[-2.92, 0, -0.09], [0, -2.55, 0], [-0.13, 0, -3.03]]}, {"site": "O4", "mean": -2.74, "tensor": [[-4.27, 0.33, -0.35], [0.36, -2.21, -0.04], [-0.33, 0.04, -1.74]]}, {"site": "O5", "mean": -2.65, "tensor": [[-2.03, -0.03, 0.35], [-0.09, -2.14, 0.28], [0.33, 0.28, -3.79]]}], "infrared_active_frequencies_cm-1": [14, 36, 75, 78, 100, 104, 113, 117, 124, 127, 147, 151, 188, 203, 207, 214, 238, 242, 266, 267, 269, 276, 303, 316, 329, 335, 354, 393, 406, 419, 430, 459, 493, 507, 550, 581], "permittivity_that_each_adds": null, "other_optical_frequencies_cm-1": [85, 100, 115, 134, 134, 159, 172, 184, 207, 245, 274, 293, 301, 323, 332, 344, 347, 370, 415, 431, 436, 494, 501, 590, 631, 730, 806], "highest_polar_longitudinal_frequency_cm-1": 695}, "structure": {"cell": {"a": 6.674, "b": 7.773, "c": 6.779, "beta": 111.59}, "sites": [["La", "2a", 0, 0, 0], ["La", "2e", 0.0828, 0.25, 0.5278], ["La", "2e", 0.5269, 0.25, 0.0772], ["W", "2d", 0.5, 0, 0.5], ["O", "2e", 0.1501, 0.25, 0.8885], ["O", "2e", 0.4281, 0.25, 0.4345], ["O", "2e", 0.9023, 0.25, 0.1631], ["O", "4f", 0.2007, 0.538, 0.4503], ["O", "4f", 0.4269, 0.5329, 0.1839]], "relaxed_in": "r²SCAN+U (U = 3 eV on W)", "starting_structure": "a calculated one from the Alexandria database"}, "ground_state": {"method": "r²SCAN+U", "program": "dft", "energy_above_hull_meV_per_atom": 10, "magnetic_order": "antiferromagnetic"}, "notes_on_the_results": {"notes": ["The static permittivity is too unsure to count as a result. A polar vibration, at 14 cm⁻¹, is too near zero to tell whether the crystal would distort, since for such a vibration a real frequency under 20 cm⁻¹ can't be told from an imaginary one. As calculated, the static permittivity would be 61.5 along b, and from 29.6 to 114 in the plane of a and c, with a mean of 68.4. The polar vibrations' mean frequency, weighted by what each adds and taken over inverse squares, is only roughly 27 cm⁻¹.", "The lowest optical vibration's kinetic energy is 89% La and 10% O, and the highest one's 100% O.", "The structure's symmetry forbids piezoelectricity.", "For comparison, the crystal was relaxed again and calculated wholly in PBEsol, with a U of 6.2 eV on W. Its volume there is 1.9% smaller. Its gap on the k-mesh is then 2.06 eV. That gives a mean electronic permittivity of 4.98 and no firm static one, with the lowest vibration at 10 cm⁻¹. That relaxation, and any run in PBEsol with phonons or Berry phases, count in this record's times, but not in its values.", "The remaining notes are on the crystal's structure and ground state.", "The crystal's relaxation began in space group Cmcm with 22 atoms in the primitive cell, and didn't keep that symmetry.", "The lowest calculated mixture of competing phases rests on the fitted energy of W, with which that metal's compounds are usually off by 0.1 eV for each of its atoms, and seldom by over 0.3. Alloys and other metal-rich compounds of W are left out in r²SCAN+U, and one of them might lower the mixture."]}, "run_times": {"this_property": ["r²SCAN+U finite-difference Γ-point phonons with their ground state (22 atoms, 48 k-points, spin-polarised): 25 min on 16 vCPUs (AMD EPYC).", "r²SCAN+U single point with Berry-phase polarisation, 39 runs (22 atoms, 100 k-points, spin-polarised): 30 to 76 s each on 16 vCPUs (AMD EPYC), summing to 39 min.", "HSE06 single point (22 atoms, 16 k-points, spin-polarised): 9.4 min on 16 vCPUs (AMD EPYC).", "HSE06 DFPT permittivity and Born charges with their ground state (22 atoms, 16 k-points, further k-points of its own for the field's response, spin-polarised): 10 min on 32 vCPUs (AMD EPYC).", "PBEsol+U single point, 2 runs (22 atoms, 36 k-points, spin-polarised): 12 to 16 s each on 16 vCPUs (AMD EPYC).", "PBEsol+U single point, 2 runs (22 atoms, 16 k-points, spin-polarised, light settings): 14 to 15 s each on 4 vCPUs (AMD EPYC).", "PBEsol+U search for the lowest filling of the orbitals, 2 runs (22 atoms, 8 k-points, spin-polarised, light settings): 21 s to 1.8 min each on 4 vCPUs (AMD EPYC).", "PBEsol+U relaxation, 2 runs (22 atoms, spin-polarised): 40 s (120 k-points, 2 steps) and 46 s (36 k-points, 9 steps) on 16 vCPUs (AMD EPYC).", "PBEsol+U single point with band energies, 2 runs (22 atoms, 120 k-points, spin-polarised): 34 s (bands at 29 k-points) and 61 s (bands at 140 k-points) on 16 vCPUs (AMD EPYC).", "PBEsol+U DFPT Γ-point phonons, permittivity and Born charges with their ground state (22 atoms, 48 k-points, further k-points of its own for the field's response, spin-polarised): 6.9 min on 16 vCPUs (AMD EPYC).", "PBEsol+U DFPT Γ-point phonons with their ground state (22 atoms, 192 k-points, spin-polarised): 24 min on 16 vCPUs (AMD EPYC).", "Together these used 34 vCPU-hours."]}}